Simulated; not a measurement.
{"formula": "Cu2ZnSnS4", "space_group": "Pmn2_1", "property": "point defect", "of": {"defect": "Zn on Cu's site"}, "method": {"name": "HSE06 supercell at one k-point, with the atoms held where r²SCAN left them after a search in PBEsol, and corrected for its size", "program": "VASP 6.6.1, with our DFT code for the band gap and the permittivities, and pydefect 0.10.1 for the correction", "known_error": "This sort of defect wasn't checked systematically, but donors' levels deeper than 0.1 eV were 0.3 eV from measured ones on average, and anion vacancies' 0.5 eV."}, "notes": ["Charges from +1 to −1 were calculated, in a supercell of 64 atoms whose images lie 11.9 Å apart. There, at one mean-value k-point, away from Γ, VASP relaxed nine defect structures with PBEsol, and then, with r²SCAN, the best at each charge that the defect held. A relaxation stops, often at its first step in the second functional, once it is predicted to gain under 4 meV more in the first or 8 meV in the second, and that gain is counted. One that runs out of steps may have up to 50 meV left. The size correction (after Kumagai and Oba) uses a static permittivity of 9.9 to 11.2 by axis, from our DFT code's perturbation theory with r²SCAN. That functional gives this crystal a direct gap of only 0.39 eV, so the permittivity is a rough one, from a coarse k-mesh that avoids the points of high symmetry.", "Only the nearest neighbours are listed, so longer bonds may be left out.", "The remaining notes are on the crystal's structure and ground state.", "A real form can lie above another if it is made at high pressure or temperature. DFT can also misrank two forms, as r²SCAN puts rutile above anatase, and hcp Co above bcc.", "r²SCAN puts Cu's and Ag's filled d levels too high, so such a compound's gap is typically 0.6 to 1.1 eV too narrow, and can close."], "caution": "Some of these results are doubtful; see the notes after them.", "structure": {"cell": {"a": 7.607, "b": 6.615, "c": 6.304}, "sites": [["Cu", "4b", 0.2508, 0.1683, 0], ["Zn", "2a", 0, 0.3341, 0.4953], ["Sn", "2a", 0, 0.664, 0.9957], ["S", "2a", 0, 0.3177, 0.867], ["S", "2a", 0, 0.671, 0.383], ["S", "4b", 0.2432, 0.1554, 0.3628]], "relaxed_in": "r²SCAN", "starting_structure": "a calculated one from the Materials Project"}, "values": {"host_band_gap_eV": 1.22, "stable_charges": [1, 0], "further_charges_may_be_stable": true, "transition_levels": [{"charges": "+1/0", "above_valence_band_eV": null, "below_conduction_band_eV": null}]}, "ground_state": {"method": "r²SCAN", "program": "our DFT code", "energy_above_hull_meV_per_atom": 10, "magnetic_order": "none"}, "notes_on_the_results": {"notes": ["VASP then ran HSE06 on two of the defect's structures and on the perfect cell, with the atoms held. Those are the states that were stable in r²SCAN or might become so, and the hybrid hasn't tested any other charge. The valence-band top is the perfect cell's highest level, moved by r²SCAN's step from its k-point to the true top, and the gap of 1.2 eV is HSE06's by our DFT code. These values leave out spin–orbit coupling, which hardly changes the ground state's gap.", "The study in r²SCAN has these doubts. At a charge of −1, but for the move of the conduction-band bottom to HSE06's, electrons are bound hardly more deeply than in the perfect crystal, if at all, and may lie on the host. So that charge isn't counted. Whether a charge more negative than +1 is stable isn't known, since that turns on an energy that this method can't give. The hybrid ran only on its structures, so a level beside a charge of −1 isn't settled here either.", "As the Fermi level rises through the gap, the defect's charge goes from +1 to 0. (+1/0) isn't settled: at a charge of 0, not every starting structure settled in the search for a distortion that traps its electron. It isn't known whether the defect can turn negative.", "Counting from the valence-band top, the study from r²SCAN's energies, in the same gap, has (+1/−1) unsettled at 1.16 eV. Not all of that study's levels are settled.", "At a charge of +1, it has 4 S at 2.36 Å, where Cu had 4 S at 2.30 Å.", "The remaining notes are on the crystal's structure and ground state.", "Another structure of this formula, a measured one (COD 4328658) in space group I-4, lies 8 meV per atom below the crystal."]}, "run_times": {"this_property": ["Our DFT code, r²SCAN single point (16 atoms, 36 k-points): 27 s on 4 vCPUs (Intel Xeon).", "Our DFT code, HSE06 single point (16 atoms, 54 k-points): 2.9 min on 16 vCPUs (AMD EPYC).", "Our DFT code, r²SCAN single point with band energies (16 atoms, 64 k-points, bands at 4 k-points): 48 s on 4 vCPUs (Intel Xeon).", "Our DFT code, r²SCAN DFPT permittivity and Born charges with their ground state (16 atoms, 36 k-points): 5.3 min on 16 vCPUs (AMD EPYC).", "Our DFT code, r²SCAN DFPT Γ-point phonons with their ground state (16 atoms, 36 k-points): 75 min on 16 vCPUs (AMD EPYC).", "pydefect, finite-size charge corrections, 10 runs: 2 to 3 s each on 4 vCPUs (AMD EPYC), summing to 22 s.", "Its runs, timed or not, include those on the perfect crystal, and the semilocal search for the defect's structures."]}}